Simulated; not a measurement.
{"formula": "PrSmBr5", "space_group": "P2_1/m", "property": "refractive index and optical absorption", "method": {"name": "r²SCAN+rVV10 by independent particles, moved to HSE06's gap, without excitons, local fields, phonons or spin–orbit coupling", "program": "our DFT code", "known_error": "We have no test on magnets or with 4f electrons held in the core, and in our tests on 54 other crystals with direct gaps over 1.2 eV, it missed the refractive index measured below the gap by 3% on average."}, "notes": ["The onsets share the error of HSE06's gap. We have no test on such magnets, and in our tests on 44 magnetic insulators of 3d metals HSE06 missed the measured gap by 0.7 eV on average.", "The remaining notes are on the crystal's structure and ground state.", "Pr and Sm are calculated as trivalent, with their 4f electrons held in the core, so those moments and levels are left out. Their PAW files are pslibrary's, regenerated with an added f projector that was set by agreement with VASP.", "Sm's empty 4f level may really lie below the conduction band, and narrow the gap. Sm is really divalent in salts such as its diiodide, but is held trivalent here. This crystal's salt-forming anions can't take three electrons from each Sm, so it may really hold Sm²⁺, with another gap, volume and energy, or lie above a mixture that does.", "r²SCAN+rVV10 can choose the wrong magnetic order, or give one to a crystal that really has none."], "caution": "The crystal's structure or ground state is in some doubt; see the notes after the results.", "structure": {"cell": {"a": 7.775, "b": 4.14, "c": 13.203, "beta": 89.14}, "sites": [["Pr", "2e", 0.0789, 0.25, 0.1622], ["Sm", "2e", 0.5775, 0.25, 0.6579], ["Br", "2e", 0.1533, 0.25, 0.9294], ["Br", "2e", 0.3109, 0.25, 0.4891], ["Br", "2e", 0.6635, 0.25, 0.276], ["Br", "2e", 0.6437, 0.25, 0.878], ["Br", "2e", 0.9539, 0.25, 0.6732]], "relaxed_in": "r²SCAN+rVV10", "starting_structure": "a calculated one from the Alexandria database"}, "values": {"refractive_index_at_long_wavelengths": 2.35, "electronic_permittivity": 5.5, "refractive_index_at_589_nm": 2.21, "refractive_index_at_589_nm_by_polarisation": {"along a": 1.89, "along c": 2.2, "along b": 2.55}, "birefringence_at_long_wavelengths": 0.333, "birefringence_at_589_nm": 0.662, "abbe_number": null, "onset_of_direct_absorption_at_1_per_μm_eV": 1.11, "onset_above_band_gap_eV": 0.2, "onset_of_direct_absorption_at_10_per_μm_eV": 1.88, "direct_absorption_at_589_nm_per_μm": 13, "efficiency_of_an_ideal_solar_cell_0.5_μm_thick_by_direct_absorption_percent": 23.6}, "ground_state": {"method": "r²SCAN+rVV10", "program": "our DFT code", "energy_above_hull_meV_per_atom": 0, "magnetic_order_without_4f_moments": "antiferromagnetic", "kind_of_order_is_decided_in_this_method": false}, "notes_on_the_results": {"notes": ["Every transition is moved up by 0.33 eV, which makes the least direct gap 1.04 eV, as in HSE06. The band gap in HSE06 is 0.91 eV, and without phonons nothing is absorbed between the two.", "The transition across r²SCAN+rVV10's least direct gap is forbidden or nearly so: its Kane energy 2|p|²/m is under 0.01 eV. No transition at that point up to 3.0 eV higher has a mean Kane energy of 1 eV.", "Some polarisation reaches 1 per μm at 1.10 eV, and at 1.88 eV all of them do, a spread of 0.78 eV. The first polarisation lies at 3° from a and the last at 34° from c, 60° apart. In between, the strongest absorption falls back to 0.36 per μm, at 1.50 eV.", "Up to 8 eV, the mean ε₂, smoothed by 0.1 eV, has peaks of 1.2 at 1.2 eV, 2.8 at 2.0 eV, 3.2 at 2.7 eV and 8.6 at 7.2 eV.", "Light of 589 nm lies above the direct gap, so the index there is the real part of a complex one, which we haven't tested and which can change fast with the wavelength. The mean index doesn't rise from 656 nm to 486, where it is 2.62 and 2.23, so it has no Abbe number.", "Sunlight (AM1.5G) offers 52.1 mA/cm² above the band gap of 0.91 eV, of which a film 500 nm thick on a mirror, with no reflection at its front, absorbs 41.6 by direct transitions. With only the radiative loss of a perfect absorber with that gap, a film's efficiency would be 23.6%.", "In a magnet one shift for all transitions is crude, and those within an ion's own shell, which colour many such crystals, are missing. The 4f electrons of Pr and Sm are held in the core, so every transition from or to them is missing, and the real crystal can absorb light below these onsets.", "The remaining notes are on the crystal's structure and ground state.", "The crystal's strongest bonds, judged by their lengths, formed layers before its relaxation, and now form a three-dimensional network.", "The magnetic order is undecided, since the lowest states are too close to rank with confidence.", "The gap depends on the order: in r²SCAN+rVV10 and on the same k-points, another state, with a net moment of 1.0 μB per formula unit, has a gap that is 0.25 eV narrower."]}, "run_times": {"this_property": ["Our DFT code, HSE06 single point with band energies (28 atoms, 15 k-points, bands at 9 k-points, spin-polarised): 23 min on 32 vCPUs (Intel Xeon).", "Our DFT code, r²SCAN+rVV10 single point with independent-particle optics (28 atoms, 48 k-points, 24-point k-mesh for the optics, 302 bands, k·p interpolation between the k-points, spin-polarised): 3.7 min on 16 vCPUs (Intel Xeon).", "Our DFT code, r²SCAN+rVV10 single point with independent-particle optics (28 atoms, 48 k-points, 1 k-point for the optics, 84 empty bands, spin-polarised): 2.0 min on 16 vCPUs (Intel Xeon).", "Together these used 14 vCPU-hours."]}}